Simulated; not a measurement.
{"formula": "Ba2CuAs3", "space_group": "Fmmm", "property": "electric field gradients and quadrupole couplings", "method": {"name": "r²SCAN+rVV10", "program": "dft", "known_error": "In our tests on 74 crystals, 83 quadrupole couplings of various elements lay typically 10% from the measured ones, and within 25% four times in five, though small ones can be far off."}, "notes": ["The gradients are for atoms at rest. Vzz is the tensor's principal value of largest size. A coupling is the size of eQVzz/h, for the isotope's tabulated quadrupole moment Q (Stone, IAEA, INDC(NDS)-0833, 2021). A site's number counts its element's sites in the structure's order."], "caution": "Some of these results are doubtful; see the notes after them.", "structure": {"cell": {"a": 9.242, "b": 9.448, "c": 14.781}, "sites": [["Ba", "8f", 0.25, 0.25, 0.25], ["Ba", "8g", 0.2248, 0, 0], ["Cu", "8i", 0, 0, 0.3312], ["As", "8i", 0, 0, 0.1744], ["As", "16m", 0, 0.2099, 0.4161]], "relaxed_in": "r²SCAN+rVV10", "starting_structure": "a calculated one from the Alexandria database"}, "values": {"sites": {"Ba1": {"Vzz_1e21_V_per_m2": -1.5, "asymmetry": 0.72, "isotope": "137Ba", "quadrupole_coupling_size_MHz": 8.54, "highest_NQR_line_MHz": 4.62}, "Ba2": {"Vzz_1e21_V_per_m2": 4.67, "asymmetry": 0.96, "isotope": "137Ba", "quadrupole_coupling_size_MHz": 26.7, "highest_NQR_line_MHz": 15.3}, "Cu": {"Vzz_1e21_V_per_m2": -4.22, "asymmetry": 0.48, "Vzz_axis": "along c (towards a neighbouring As)", "isotope": "63Cu", "quadrupole_coupling_size_MHz": 22.4, "highest_NQR_line_MHz": 11.7}, "As1": {"Vzz_1e21_V_per_m2": 31.6, "asymmetry": 0.26, "isotope": "75As", "quadrupole_coupling_size_MHz": 238, "highest_NQR_line_MHz": 120}, "As2": {"Vzz_1e21_V_per_m2": -21.4, "asymmetry": 0.92, "isotope": "75As", "quadrupole_coupling_size_MHz": 161, "highest_NQR_line_MHz": 91.2}}}, "ground_state": {"method": "r²SCAN+rVV10", "program": "dft", "energy_above_hull_meV_per_atom": 57, "magnetic_order": "none"}, "notes_on_the_results": {"notes": ["By Löwdin's projections, Cu's d orbitals hold 9.71 electrons, and dxy + dx²−y² − (dxz + dyz)/2 − dz² is +0.06, with z along the axis of Vzz. These counts move charge from anions to cations, so they compare only between sites with like neighbours, and to about 0.03 electron. A positive imbalance makes Vzz more positive, but uneven p orbitals, which aren't counted, often outweigh it.", "At Ba1, Ba2, As1 and As2, a coarser mesh of k-points may change the gradient by up to a quarter, or by 0.04 × 10²¹ V/m² where it is small.", "Where the asymmetry is near 1, Vzz's sign and axis say little."]}, "run_times": {"this_property": ["r²SCAN+rVV10 single point with electric field gradients, 2 runs (12 atoms): 17 s (288 k-points) and 25 s (600 k-points) on 16 vCPUs (AMD EPYC).", "r²SCAN+rVV10 single point (12 atoms, 288 k-points): 25 s on 16 vCPUs (AMD EPYC).", "Together these used 18 vCPU-minutes."]}}